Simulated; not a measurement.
{"formula": "CsKNaBi", "space_group": "P-3m1", "property": "band gap", "method": {"name": "HSE06, without phonons or spin–orbit coupling, but for the values that name the coupling", "program": "dft", "known_error": "In our tests on 56 compounds of Tl, Pb or Bi, HSE06 without spin–orbit coupling missed the measured gap by 0.5 eV on average, and was usually too wide."}, "notes": ["The change that spin–orbit coupling makes to the gap is from HSE06 made self-consistent with it.", "In our tests on 16 gaps under 4 eV, HSE06 with the coupling was 0.2 eV narrower than measured on average, and it can be 1 eV narrower in an ionic crystal."], "caution": "Some of these results are doubtful; see the notes after them.", "structure": {"cell": {"a": 5.764, "c": 11.834}, "sites": [["Cs", "2d", "1/3", "2/3", 0.0909], ["K", "2d", "1/3", "2/3", 0.4189], ["Na", "2c", 0, 0, 0.2794], ["Bi", "2d", "1/3", "2/3", 0.7315]], "relaxed_in": "r²SCAN+rVV10", "starting_structure": "a calculated one from the Open Quantum Materials Database"}, "values": {"band_gap_eV": 0.54, "gap_type": "direct", "valence_top_at": "Γ", "conduction_bottom_at": "Γ", "least_direct_gap_eV": 0.54, "band_gap_with_spin_orbit_eV": 0.0}, "ground_state": {"method": "r²SCAN+rVV10", "program": "dft", "energy_above_hull_meV_per_atom": 9, "band_gap_eV": 0.44, "band_gap_with_spin_orbit_eV": 0.0, "magnetic_order": "none"}, "notes_on_the_results": {"notes": ["With the coupling, any gap is under 0.05 eV."]}, "run_times": {"this_property": ["HSE06 single point with band energies, 3 runs (8 atoms): from 9 s (18 k-points, bands at 3 k-points) to 93 s (75 k-points, bands at 6 k-points) on 16 vCPUs, summing to 2.0 min.", "HSE06+SOC single point (8 atoms, 36 k-points): 38 s on 16 vCPUs (AMD EPYC).", "Together these used 43 vCPU-minutes."]}}